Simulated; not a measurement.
{"property": "XPS core-level shifts at a defect", "host": "silicon", "formula": "Si", "space_group": "Fd-3m", "defect": "Al on a site of Si next to Se on a site of Si", "symbol": "Al_Si–Se_Si(+1)", "charge": 1, "series": ["Core-level shifts of Al in silicon", "Core-level shifts of Se in silicon", "Core-level shifts of the host's atoms around a guest on a site of Si next to Se on a site of Si in silicon"], "method": "Every value is calculated by DFT, and not measured, in the plane-wave PAW program VASP 6.6.1. The cell has 216 sites, on a lattice from r²SCAN in our DFT code, with one mean-value k-point, a cutoff of 320 eV and the PAW files Al_GW, Se_GW and Si_GW. The start is the lowest state of this charge in an earlier search of many sites, shapes and spins, in r²SCAN and HSE06. Its relaxation is in the meta-GGA r²SCAN, as a closed shell. That state's bonds, charges and core levels are used to choose at most three atoms, within 5.5 Å of the defect. On that structure, r²SCAN, the screened hybrid HSE06 and the GGA PBEsol give each one's binding energy as the difference of two total energies (ΔSCF), without and with a whole core hole. Its electron leaves the cell, the valence electrons relax, and the atoms and the other core electrons are held. The hole has no spin, and there is no spin–orbit coupling. Such an energy holds a constant of the PAW file, so only its shift is given, from a reference in the same supercell. Our own code aligns each cell with the perfect one by its far atoms' core levels, and takes out the potential of a charged defect's images, as Kumagai and Oba's point charges (Phys. Rev. B 89, 195205) in the crystal's calculated static permittivity. The warm-ups start from neutral atoms' density, which in a charged cell draws a harmless warning from VASP's mixer (BRMIX).", "definitions": "A positive shift is to a higher binding energy. It's that between two peaks of one sample, with one Fermi level, in the limit of few defects. A defect that moves the Fermi level also moves all the peaks together, which isn't counted. A charged defect's own potential is counted, with no screening by free carriers or by a nearby defect of the other sign. The initial-state part is from the Kohn–Sham core level in the ground state, and the screening part is the rest, which is negative where the electrons screen the hole better than at the reference. The final state is the one that an SCF with a closed shell reached, and there are no satellites, widths or intensities. Few atoms lie beside a dilute defect, so a shift doesn't show that its peak could be seen. A small v is a vacancy.", "lab_check": "This method missed its lab check, whose mark was a mean miss of 25%. On 36 shifts of a host's atom with one or two known bonds changed, r²SCAN's mean miss was 0.63 eV, or 56% of the measured shifts' mean size (59% in HSE06 and 52% in PBEsol). Of the 34 that were measured at 0.3 eV or more, it gave 33 the right sign and 1 almost no shift, but it gave the smaller shift of Si–H in silicon the wrong sign. All are lines of O, C, Si, Ge or As, so no metal's line was checked, and none was measured at a lone defect in a bulk crystal. They are of the same bond at a surface, at an interface or in a film, where its strain, screening and charge differ. Our shift was too large in 13 of the 14 where our defect was charged (mostly O–H), and too small in 15 of the 22 where it was neutral. On 6 shifts between two forms of a guest, mostly in heavily doped or implanted samples, r²SCAN's mean miss was 2.55 eV (89%), with every sign right. Most of that miss is from two shifts in SiO₂ between forms of opposite charge, which it made about 2.5 times too large.", "known_error": "In our tests in r²SCAN, a cell about twice as large moved 35 shifts at 16 charged defects by a mean 0.02 eV (1.5% of their mean size) and at most 0.08, and 12 shifts at 6 neutral ones by a mean 0.04 eV (6%) and at most 0.15, at a deep defect in silicon. A cutoff of 600 eV with harder PAW files for the light elements moved 20 shifts by a mean 0.01 eV (0.7%). Like atoms' core levels in the perfect cells differ by up to 0.04 eV, and mostly by under 0.01, so a shift of under 0.1 eV means little. Searching 61 defects again, with three times the random moves, found a lower state at 7 of their 183 stable charges (4%).", "notes": ["With one k-point, atoms that should be alike beside a deep defect in silicon can differ in their places and shifts, and the most shifted of them is the one given. ", "In our tests on a few gas molecules, the frozen core of this PAW file for Al put two Al 2p shifts a mean 0.15 eV (12%) off all-electron ΔSCF's in PySCF.", "In our tests on a few gas molecules, the frozen core of this PAW file for Si made Si 2p shifts about 10% larger than all-electron ΔSCF's in PySCF with bonds to F or Cl, and about 20% with bonds to O."], "lines": [{"line": "Al 2p", "atom": "Al1", "which": "the defect's own Al", "neighbours_in_r²SCAN": "3 Si at 2.40 to 2.41 Å and 1 Se at 2.57 Å", "against": "the line of Al_Si(-1) in the same crystal", "shift_eV": {"r²SCAN": 1.5, "HSE06": 1.53, "PBEsol": 1.38}, "agreement_between_methods": "The three methods agree on the sign. They span 0.15 eV, or 10% of their mean size.", "parts_in_r²SCAN_eV": {"initial_state": 1.41, "screening": 0.09}, "alignment_and_images_included_in_r²SCAN_eV": 0.43, "reference_sites_in_r²SCAN": [{"neighbours": "4 Si at 2.41 to 2.42 Å"}]}, {"line": "Se 3d", "atom": "Se2", "which": "the defect's own Se", "neighbours_in_r²SCAN": "3 Si at 2.48 Å and 1 Al at 2.57 Å", "against": "the line of Se_Si(0) in the same crystal", "note": "With the hole in the reference the far atoms feel only part of the charge that they do of a hole in the perfect crystal (64% in r²SCAN, 72% in HSE06 and 62% in PBEsol). So some charge may have fallen towards that hole, or another final state may lie close by, and this shift is less sure.", "shift_eV": {"r²SCAN": 0.91, "HSE06": 0.95, "PBEsol": 0.8}, "agreement_between_methods": "The three methods agree on the sign. They span 0.15 eV, or 17% of their mean size.", "parts_in_r²SCAN_eV": {"initial_state": 0.69, "screening": 0.22}, "alignment_and_images_included_in_r²SCAN_eV": 0.19, "reference_sites_in_r²SCAN": [{"neighbours": "4 Si at 2.51 to 2.56 Å"}]}, {"line": "Si 2p", "atom": "Si6", "which": "the Si whose bonds the defect changes most, or one of several such, which is on or near a site of its own, 2.5 Å from the nearest part of the defect", "neighbours_in_r²SCAN": "3 Si at 2.35 to 2.36 Å and 1 Se at 2.48 Å", "against": "the line of Si in the perfect crystal", "note": "With the hole the lowest empty level lies only 0.10 eV in PBEsol above the highest filled one, at this k-point, and the far atoms feel only part of the charge that they do of a hole in the perfect crystal (66% in PBEsol). So some charge may have fallen towards that hole, or another final state may lie close by, and this shift is less sure.", "shift_eV": {"r²SCAN": 1.17, "HSE06": 1.26, "PBEsol": 1.04}, "agreement_between_methods": "The three methods agree on the sign. They span 0.22 eV, or 19% of their mean size.", "parts_in_r²SCAN_eV": {"initial_state": 1.23, "screening": -0.06}, "alignment_and_images_included_in_r²SCAN_eV": 0.21, "reference_sites_in_r²SCAN": [{"neighbours": "4 Si at 2.36 Å"}]}], "structure_in_r²SCAN": {"shape": "One Al lies on a 4-fold site of Si, with 3 Si at 2.40 to 2.41 Å and 1 Se at 2.57 Å. One Se lies on a 4-fold site of Si, with 3 Si at 2.48 Å and 1 Al at 2.57 Å. Those two atoms are 2.57 Å apart.", "largest_force_eV_per_Å": 0.02, "triplet_above_the_closed_shell_at_this_structure_and_k_point_eV": 0.88, "nearest_and_most_shifted_atoms": {"columns": "atom, x, y and z (Å from the defect's middle), and initial-state shift (eV; Al 2p, Se 3d and Si 2p) from its own site in the perfect crystal, or for one of the defect's own atoms from its reference", "rows": ["Al1 -0.743 0.741 0.743 +1.41", "Se2 0.743 -0.741 -0.743 +0.69", "Si3 -2.069 2.065 -0.762 -0.25", "Si4 0.762 2.066 2.069 -0.25", "Si5 -2.069 -0.766 2.069 -0.24", "Si6 2.141 -2.146 0.740 +1.23", "Si7 -0.741 -2.146 -2.141 +1.23", "Si8 2.147 0.741 -2.146 +1.21", "Si9 -3.396 0.653 3.396 +0.14", "Si10 -3.396 3.395 0.654 +0.13", "Si11 -0.653 3.396 3.397 +0.13", "Si12 0.719 -3.444 -3.442 +0.40", "Si13 3.442 -3.444 -0.719 +0.40", "Si14 3.444 -0.719 -3.444 +0.40", "Si15 0.659 2.047 -3.426 +0.40", "Si16 3.427 2.047 -0.658 +0.40", "Si17 0.656 -3.429 2.049 +0.40"]}, "references": {"Al_Si(-1)": "One Al lies on a 4-fold site of Si, with 4 Si at 2.41 to 2.42 Å.", "Se_Si(0)": "One Se lies on a 4-fold site of Si, with 4 Si at 2.51 to 2.56 Å."}, "primitive_cell_Å": ["0.0000 2.7221 -2.7221", "-2.7221 -2.7221 0.0000", "0.0000 2.7221 2.7221"], "supercell_matrix": [[-3, -6, -3], [-3, 0, 3], [-3, 0, -3]], "nearest_image_Å": 16.3}, "run_times": ["r²SCAN relaxation in VASP, with core levels and a triplet's single point, 3 runs (216 atoms): 540 to 715 s each on 16 vCPUs (AMD EPYC).", "r²SCAN relaxation of the perfect cell in VASP, with core levels and Bader charges (216 atoms): 466 s on 16 vCPUs (AMD EPYC).", "r²SCAN single point in VASP, and its Bader charges in critic2 (216 atoms): 447 s on 16 vCPUs (Intel Xeon).", "r²SCAN single points without a core hole and with each, in VASP, from a semilocal warm-up, 4 runs (216 atoms): 481 to 1,170 s each on 16 vCPUs (AMD EPYC, Intel Xeon).", "HSE06 single point without a core hole, in VASP, from a semilocal warm-up, 4 runs (216 atoms): 988 to 1,414 s each on 16 vCPUs (AMD EPYC).", "HSE06 single point with a core hole, in VASP, from a semilocal warm-up, 6 runs (216 atoms): 870 to 1,404 s each on 16 vCPUs (AMD EPYC, Intel Xeon).", "PBEsol single points without a core hole and with each, in VASP, from a semilocal warm-up, 4 runs (216 atoms): 225 to 455 s each on 16 vCPUs (AMD EPYC).", "PBEsol single point without a core hole, in VASP, from a semilocal warm-up (216 atoms): 156 s on 16 vCPUs (AMD EPYC)."]}